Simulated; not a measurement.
{"formula": "ReO3F", "space_group": "P2/c", "property": "lattice thermal conductivity", "of": {"temperature_K": 600}, "method": {"name": "the phonons' Boltzmann equation with three-phonon, four-phonon and isotope scattering, and wave-like tunnelling between branches, on forces from r²SCAN+rVV10", "program": "The DFT code, phono3py 4.13 and FourPhonon 1.3, with our own scripts for the force constants", "known_error": "Our test against measurement left out runs that failed such a check."}, "notes": ["The crystal is taken as perfectly ordered, and any mixing of its elements on one kind of site, as in a solid solution, would usually lower the conductivity, and greatly if their masses differ widely.", "An element's sites are numbered in the order in which the structure lists them.", "Wavevectors q are in the reciprocal axes of the conventional cell.", "The values leave out spin–orbit coupling.", "The remaining notes are on the crystal's structure and ground state.", "The gap in r²SCAN+rVV10 is typically 20 to 30% too narrow, by our tests."], "caution": "Some of these results are doubtful; see the notes after them.", "values": {"conductivity_W_per_m_K": null}, "structure": {"cell": {"a": 6.741, "b": 5.906, "c": 10.182, "beta": 90.05}, "sites": [["Re", "2e", 0, 0.0553, 0.25], ["Re", "4g", 0.3344, 0.2834, 0.8644], ["O", "2f", 0.5, 0.5507, 0.25], ["O", "4g", 0.1494, 0.2298, 0.1652], ["O", "4g", 0.1655, 0.032, 0.8908], ["O", "4g", 0.1881, 0.4993, 0.9107], ["O", "4g", 0.485, 0.2412, 0.9937], ["F", "2f", 0.5, 0.9553, 0.25], ["F", "4g", 0.1669, 0.234, 0.6877]], "relaxed_in": "r²SCAN+rVV10", "starting_structure": "a calculated one from the Materials Project"}, "ground_state": {"method": "r²SCAN+rVV10", "program": "dft", "energy_above_hull_meV_per_atom": 0, "magnetic_order": "none"}, "notes_on_the_results": {"notes": ["The conductivity isn't settled, since much of the heat would pass by tunnelling between modes, which this method overestimates in a crystal of weakly bound layers, chains or molecules.", "The solution itself came to 1.08 W/(m K), as a mean over directions. That and the figures below may be far off, and count as no values. The force constants were fitted to the forces in 70 randomly displaced supercells, with Born charges found by perturbation theory with r²SCAN.", "By direction, the solution came to 1.99 W/(m K) along a, 0.63 along b and 0.63 along c. The lowest isn't settled, since much of it is tunnelling between modes, which this method overestimates across weakly bound layers or chains. The middle principal value, 0.63, may be too high, since 46% of it is tunnelling between modes, which this method overestimates across weakly bound chains or molecules.", "The heat capacity is 2.75 MJ/(m³ K). In displacements as large as classical thermal motion's, the cubic forces are 19% of the harmonic ones. The strongest bonds set that figure, which says little of a loosely held atom. Over all the modes, most of which carry little heat, the phonons' widths are on average 6.7% of their frequencies, and would be 3.6% without four-phonon scattering. Four-phonon collisions make 24% of the scattering of those that carry the heat.", "Half of the heat is carried by phonons below 43 cm⁻¹, and nine tenths below 703, in a spectrum that reaches 1062 and whose widest gap runs from 840 to 1010. Half is carried by free paths of over 2.9 nm, in modes that hold 3.0% of the heat capacity. Half is carried by phonons that are faster than 1.8 km/s, and half by those that live longer than 2.9 ps. These medians follow whichever modes still carry the heat, so more scattering can raise them.", "By frequency, in steps of 100 cm⁻¹ from zero, the shares of the heat are 59, 4, 6, 8, 1, 0, 12 and 10%, with 1% above 800. By branch, counted from the lowest at each wavevector, the first 6 carry 17, 13, 13, 4, 4 and 3%, and the other 84 together 46%.", "These are the 8 modes with the largest shares of the heat on this mesh of 245 wavevectors, each with its number of equivalent wavevectors, its frequency, speed and lifetime, and their joint share: branch 3 at q = (1/7, 0, 0), ×2, 24 cm⁻¹, 3.0 km/s, 12 ps, 2.2%; branch 3 at q = (1/7, 1/7, −1/5), ×4, 30 cm⁻¹, 2.7 km/s, 7.4 ps, 1.8%; branch 1 at q = (0, 1/7, 1/5), ×4, 13 cm⁻¹, 2.0 km/s, 11 ps, 1.6%; branch 3 at q = (0, 1/7, 0), ×2, 19 cm⁻¹, 2.2 km/s, 11 ps, 1.4%; branch 2 at q = (0, 1/7, 1/5), ×4, 15 cm⁻¹, 2.1 km/s, 7.5 ps, 1.3%; branch 2 at q = (0, 0, 1/5), ×2, 10 cm⁻¹, 1.7 km/s, 24 ps, 1.3%; branch 3 at q = (1/7, 1/7, 0), ×4, 30 cm⁻¹, 2.5 km/s, 4.9 ps, 1.1%; branch 2 at q = (1/7, 0, 0), ×2, 12 cm⁻¹, 1.9 km/s, 14 ps, 1.1%. The modes nearest Γ also stand for the longer waves that the mesh misses, so their shares, and those of the lowest frequencies, depend on the mesh. The four-phonon rates are sampled at random, so the lifetime and share of a mode that is scattered mostly that way can be far off.", "It would be 26% higher without four-phonon scattering, the same with one isotope of each element, and 1% lower by relaxation times, which treat every collision as resisting the flow. Tunnelling between modes gives 33% of it, or 0.36 W/(m K), which is left out of the shares of the heat above. Our own correction for the longest sound waves, which phono3py's mesh samples poorly, gives 6% of the conductivity. In grains of 100 nm, whose walls scatter every phonon, it is 1.03 W/(m K), or 95% as much. That includes 0.36 W/(m K) of tunnelling, which was calculated again with the walls' scattering added to the modes' widths. Of the heat in those grains, tunnelling aside, half is carried below 48 cm⁻¹ and nine tenths below 705, and the lowest three branches carry 40%. Tunnelling isn't calculated again for the mean values without four-phonon scattering and with one isotope of each element, but is held at 0.36 W/(m K).", "By the fitted force constants, the lowest optical mode at Γ is 36 cm⁻¹, moving the atoms mostly along a, with 74% of its kinetic energy on Re (50% on Re2 and 24% on Re1) and 16% on O; and the lowest mode of the waves that double the cell, at q = (0, 0, 1/2), is 18 cm⁻¹, with 74% of its kinetic energy on Re (47% on Re2 and 27% on Re1) and 19% on O. Under 40 cm⁻¹ the fit can be off by tens of cm⁻¹, and can hide a weak instability. A mode can be low because its atoms are heavy, so these shares needn't show which atom is held most loosely.", "At 600 K its phonons are strongly damped. Heat then also shifts their frequencies, which is left out, and can change the value by a third or more.", "A separate calculation of its harmonic spectrum, by frozen waves, found no imaginary mode at its own wavevectors."]}, "run_times": {"this_property": ["Drawing of randomly displaced supercells: 3 s on 4 vCPUs (AMD EPYC).", "r²SCAN+rVV10 single point, 74 runs: from 6 s (90 atoms, 2 k-points) to 39 s (150 atoms, 6 k-points) on 16 vCPUs (AMD EPYC), summing to 20 min.", "r²SCAN DFPT permittivity and Born charges with their ground state (30 atoms, 24 k-points, further k-points of its own for the field's response): 20 s on 16 vCPUs (AMD EPYC).", "phono3py and FourPhonon, phonon Boltzmann transport with three-phonon scattering and randomly sampled four-phonon processes, after a fit of force constants to given forces (30 atoms, 245 three-phonon q-points): 13 min on 16 vCPUs (Intel Xeon).", "Together these used 8.8 vCPU-hours."]}}